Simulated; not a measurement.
{"material": "amorphous Co₆₀Fe₃₀B₁₀", "nominal_atomic_percent": {"B": 10.0, "Co": 60.0, "Fe": 30.0}, "how_its_cells_were_made": "The learned potential PET-OMat-S 1.0 cooled 4 melts of about 100 atoms (starting temperature 2700 to 3100 K) at 73 to 84 K/ps, with its pressure corrected to DFT's, to 45% of their starting temperature, and then to 300 K in a few ps. VASP, in r²SCAN at one k-point, with collinear spin from a ferromagnetic start, then relaxed each glass's atoms and volume at 0 K. So fast a quench leaves more disorder than a real glass has, and the composition may really crystallise or unmix.", "cell": "Number 1 of 4. One cell's values scatter about the glass's.", "atoms_in_the_cell": {"B": 10, "Co": 60, "Fe": 30}, "structure": {"method": "A learned potential's quench, relaxed in r²SCAN by VASP.", "cubic_cell_side_angstrom": 10.242, "positions_angstrom": {"B": [[2.23, 3.75, 9.03], [2.61, 7.33, 0.96], [6.9, 3.11, 6.78], [7.52, 3.68, 2.82], [5.66, 1.92, 9.62], [0.45, 6.79, 5.91], [10.24, 2.85, 1.02], [8.67, 0.41, 9.37], [3.31, 4.73, 6.06], [8.25, 3.22, 7.96]], "Co": [[4.33, 5.04, 4.29], [7.08, 0.75, 0.35], [3.19, 0.89, 6.52], [6.07, 5.23, 2.63], [2.8, 5.98, 2.74], [4.32, 0.53, 3.89], [8.7, 8.45, 4.23], [6.82, 8.21, 5.95], [9.24, 7.51, 2.15], [10.2, 3.74, 7.8], [1.57, 9.97, 9.27], [4.57, 7.0, 1.51], [0.49, 1.73, 2.85], [4.7, 7.46, 3.93], [5.35, 5.32, 0.13], [3.52, 9.05, 0.24], [4.23, 6.62, 6.54], [9.53, 0.87, 7.57], [9.57, 3.63, 3.7], [6.4, 1.19, 2.59], [6.11, 1.84, 5.4], [7.21, 3.94, 4.76], [7.34, 6.34, 0.81], [1.53, 7.15, 9.37], [1.24, 4.14, 2.26], [9.51, 6.84, 10.13], [8.29, 4.93, 9.35], [8.87, 2.47, 9.68], [8.2, 5.78, 3.45], [2.01, 0.4, 4.3], [6.03, 8.1, 10.17], [8.49, 2.25, 1.8], [0.94, 8.63, 0.87], [7.89, 4.9, 6.93], [7.46, 9.46, 8.29], [0.89, 6.31, 1.44], [3.34, 9.18, 7.98], [5.27, 10.23, 9.15], [7.93, 7.28, 8.28], [5.34, 4.27, 6.38], [2.48, 3.13, 7.16], [1.63, 7.87, 7.18], [6.38, 3.69, 8.74], [2.81, 2.34, 3.07], [8.13, 1.71, 4.01], [8.74, 2.54, 6.07], [0.33, 6.19, 3.8], [3.3, 1.22, 9.17], [4.19, 3.27, 9.89], [3.92, 6.99, 9.18], [8.66, 6.61, 5.6], [1.9, 4.2, 4.56], [1.0, 8.5, 4.84], [9.85, 0.35, 4.89], [6.41, 9.7, 4.16], [1.21, 10.11, 6.75], [0.34, 9.5, 2.84], [5.38, 10.22, 6.57], [5.39, 2.99, 3.39], [8.36, 10.09, 2.5]], "Fe": [[6.81, 7.72, 2.77], [7.79, 0.17, 5.97], [0.47, 4.53, 9.95], [10.11, 4.72, 5.68], [9.9, 6.26, 7.84], [4.5, 1.5, 1.23], [0.94, 2.19, 5.67], [4.84, 2.23, 7.61], [6.51, 3.32, 0.91], [9.06, 4.7, 1.49], [9.89, 8.85, 8.86], [3.98, 4.06, 1.88], [9.4, 8.62, 6.57], [5.25, 9.44, 1.89], [8.2, 8.84, 0.43], [10.03, 0.61, 0.69], [3.78, 2.74, 5.15], [7.1, 1.44, 8.09], [1.87, 5.47, 7.5], [2.76, 5.28, 0.18], [6.32, 6.11, 5.17], [6.11, 5.98, 8.19], [4.01, 4.8, 8.22], [3.56, 8.91, 5.49], [5.46, 8.25, 7.81], [0.95, 1.94, 8.87], [2.67, 8.45, 2.93], [2.42, 6.54, 5.04], [2.08, 2.59, 0.69], [2.37, 0.32, 1.67]]}}, "density": {"method": "The volume that VASP's r²SCAN gave after the learned potential's quench.", "known_error": "Against 31 measured amorphous metals it was 3% high on average, and its root-mean-square error in a change was 9%.", "g_per_cm3": 8.22}}